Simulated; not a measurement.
{"formula": "Na3Pb2NpS6", "space_group": "C2/m", "property": "electric field gradients and quadrupole couplings", "method": {"name": "r²SCAN", "program": "dft", "known_error": "In our tests on 74 crystals, none a known magnet or with a U, 83 quadrupole couplings lay typically 10% from the measured ones, but small ones can be far off, and in four salts with nearly degenerate d orbitals Fe's Mössbauer splittings were mostly 1.6 to 3 times too large."}, "notes": ["The gradients are for atoms at rest. Vzz is the tensor's principal value of largest size. A coupling is the size of eQVzz/h, for the isotope's tabulated quadrupole moment Q (Stone, IAEA, INDC(NDS)-0833, 2021). A site's number counts its element's sites in the structure's order.", "Spin–orbit coupling is left out, which can move the gradients at and beside Pb and Np. In our tests it moved some heavy elements' by next to nothing, and Bi's in Bi₂Se₃ by over half.", "We haven't compared a gradient at Pb with measurement, so the known error doesn't cover it.", "The gradients are those of the magnetic state, whose order, uneven filling of the orbitals or slight distortion can give a site a gradient or an asymmetry that the structure's symmetry forbids. Where it makes a site's atoms differ, the largest is given. An NQR line leaves out the hyperfine field of that order, which would split it.", "The remaining notes are on the crystal's structure and ground state.", "A partly filled 5f shell has several states in r²SCAN, and a calculation can end in one that is up to 0.1 eV per atom above the lowest, with another gap and another ranking of the magnetic orders.", "The ground state's moments on neptunium are the spins alone, without the orbital moments that spin–orbit coupling brings. The real moments on neptunium, and their order, may be quite different, or they may vanish.", "r²SCAN puts the filled 5f levels of neptunium too high and the empty ones too low, so the real gap may be much wider than r²SCAN's.", "With spin–orbit coupling a gap in r²SCAN is usually too narrow, so it needn't be nearer the real one than the gap without.", "r²SCAN can choose the wrong magnetic order, or give one to a crystal that really has none."], "values": {"sites": {"Na1": {"Vzz_1e21_V_per_m2": 1.05, "asymmetry": 0.41, "Vzz_axis": "at 88° to its shortest bond (to S)", "isotope": "23Na", "quadrupole_coupling_size_MHz": 2.65, "highest_NQR_line_MHz": 1.36}, "Na2": {"Vzz_1e21_V_per_m2": -0.46, "asymmetry": 0.46, "Vzz_axis": "towards a neighbouring S", "isotope": "23Na", "quadrupole_coupling_size_MHz": 1.17, "highest_NQR_line_MHz": 0.605}, "Pb": {"Vzz_1e21_V_per_m2": 1.61, "asymmetry": 0.29}, "Np": {"Vzz_1e21_V_per_m2": null}, "S1": {"Vzz_1e21_V_per_m2": -1.89, "asymmetry": 0.52, "isotope": "33S", "quadrupole_coupling_size_MHz": 3.18, "highest_NQR_line_MHz": 1.66}, "S2": {"Vzz_1e21_V_per_m2": -2.26, "asymmetry": 0.21, "isotope": "33S", "quadrupole_coupling_size_MHz": 3.8, "highest_NQR_line_MHz": 1.91}}}, "structure": {"cell": {"a": 7.198, "b": 12.407, "c": 6.94, "beta": 110.13}, "sites": [["Na", "2a", 0, 0, 0], ["Na", "4g", 0, 0.3277, 0], ["Pb", "4h", 0, 0.1688, 0.5], ["Np", "2d", 0, 0.5, 0.5], ["S", "4i", 0.2783, 0, 0.7268], ["S", "8j", 0.2322, 0.3486, 0.7376]], "relaxed_in": "r²SCAN", "starting_structure": "a calculated one from the Alexandria database"}, "ground_state": {"method": "r²SCAN", "program": "dft", "energy_above_hull_meV_per_atom": 17, "magnetic_order": "antiferromagnetic"}, "notes_on_the_results": {"notes": ["In 10²¹ V/m², Vzz comes out as +4.18 (asymmetry 0.05) at Np. That isn't given as a value, since the f shell may be partly filled, and this calculation can't be relied on for which of its orbitals are filled."]}, "run_times": {"this_property": ["r²SCAN single point with electric field gradients (24 atoms, 90 k-points, spin-polarised): 3.1 min on 16 vCPUs (Intel Xeon)."]}}